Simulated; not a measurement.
{"formula": "Ti8Si", "space_group": "I4/mmm", "property": "plasma frequency and Fermi velocity", "method": {"name": "r²SCAN", "program": "The DFT code and BoltzTraP2 26.3.1", "known_error": "In our tests on 28 metals, its plasma frequencies missed the measured ones by 13% in the median and were mostly too high, most of all in the magnets Fe and FeSn, at 1.7 and 2.6 times the measured."}, "notes": ["BoltzTraP2 interpolated the bands from 2418 irreducible k-points. The sums over the Fermi surface are at 300 K, without spin–orbit coupling. The plasma frequency is Drude's, unscreened. All electrons are taken to have one mean free path λ, which isn't calculated. Correlations that make electrons heavier are left out."], "values": {"plasma_frequency_eV": 2.94, "rms_fermi_velocity_1e5_m_per_s": 1.99, "resistivity_times_mean_free_path_1e-16_ohm_m2": 12.4, "lowest_plasma_frequency_eV": 2.9, "highest_plasma_frequency_eV": 3.01, "resistivity_times_mean_free_path_along_best_axis_1e-16_ohm_m2": 11.8, "resistivity_times_mean_free_path_along_worst_axis_1e-16_ohm_m2": 12.8}, "structure": {"cell": {"a": 8.666, "c": 3.944}, "sites": [["Ti", "8h", 0.3396, 0.3396, 0], ["Ti", "8i", 0.3288, 0, 0], ["Si", "2a", 0, 0, 0]], "relaxed_in": "r²SCAN", "starting_structure": "a calculated one from the Alexandria database"}, "ground_state": {"method": "r²SCAN", "program": "dft", "energy_above_hull_meV_per_atom": 78, "magnetic_order": "none"}, "notes_on_the_results": {"notes": ["The plasma frequency is 2.90 eV in the ab plane and 3.01 along c, with a root mean square of 2.94.", "The resistivity times λ is 12.8 × 10⁻¹⁶ Ω m² in the ab plane and 11.8 along c, with a harmonic mean of 12.4."]}, "run_times": {"this_property": ["r²SCAN single point with band energies (9 atoms, 320 k-points, bands at 78 k-points): 15 s on 4 vCPUs (AMD EPYC).", "r²SCAN single point with band energies, 9 runs (9 atoms, 320 k-points): from 8 s (bands at 150 k-points) to 23 s (bands at 1,209 k-points) on 16 vCPUs (AMD EPYC), summing to 2.0 min.", "BoltzTraP2, band interpolation and Boltzmann transport, 5 runs (9 atoms, 9 bands): from 4 s (78 irreducible k-points) to 43 s (2,418 irreducible k-points) on 4 vCPUs (AMD EPYC), summing to 67 s.", "Together these used 38 vCPU-minutes."]}}